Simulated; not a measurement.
{"formula": "AgAu4Zn10", "space_group": "R-3m", "property": "relaxed structure and formation energy", "method": {"name": "r²SCAN", "program": "our DFT code", "known_error": "On alloys and other crystals with few anions or none in our tests, it missed measured formation enthalpies by 0.05 eV per atom and volumes by 1.5% on average. Its competing phases and elements may have used any of our builds. Put on one zero, their energies agreed within 0.13 meV per atom in nine of ten, but about one magnetic run in fifty ended in another state."}, "notes": ["A learned potential took the relaxation's first steps, and DFT finished it. No distortion of lower symmetry was looked for, except any that an order of spins or orbitals brings, so the crystal may be unstable against one.", "The values with spin–orbit coupling rest on a further run, with no atom moved. All the others leave it out. In our tests on six compounds, our DFT code and VASP differed by 0.01 eV per atom on average in the coupling's effect on the formation energy.", "The hull is built from a list of measured and predicted phases of these elements, in the same method. Most of those were relaxed by a learned potential and then loosely by DFT, which in a few left the potential's cell as it was.", "In our tests the cohesive energies of 22 transition metals missed by 0.4 eV per atom on average, and a compound carries its elements' errors in proportion.", "The states at the Fermi level are averaged over about 0.1 eV.", "A label such as Au1 counts that element's sites, in the structure's order.", "The formation energy is relative to fcc Ag, fcc Au and hcp Zn.", "Our list of phases has no other structure of this formula, so none was compared."], "values": {"formation_energy_eV_per_atom": -0.101, "energy_above_hull_meV_per_atom": 77, "cohesive_energy_eV_per_atom": 2.19, "band_gap_eV": 0.0, "states_at_fermi_level_per_eV_per_atom": 0.3, "unenhanced_sommerfeld_coefficient_mJ_per_K2_per_mol_of_atoms": 0.71, "density_g_per_cm3": 9.53, "volume_Å3_per_atom": 18.0, "magnetic_order": "none", "formation_energy_with_spin_orbit_eV_per_atom": -0.113, "band_gap_with_spin_orbit_eV": 0.0, "states_at_fermi_level_with_spin_orbit_per_eV_per_atom": 0.3, "dimensions_of_bonding": 3, "is_polar": false, "nearest_neighbours_Å": {"Au–Zn": 2.6, "Ag–Zn": 2.61}, "neighbours": {"Ag": "8 Zn (6 at 2.61 and 2 at 2.67 Å)", "Au1 and Au2": "8 Zn at 2.60 to 2.63 Å", "Zn1": "3 Au at 2.60 Å, 1 Ag at 2.67 Å and 3 Zn at 2.76 Å", "Zn2, Zn3 and Zn5": "4 Au at 2.62 to 2.63 Å and 6 Zn (3 at 2.76 to 2.80 and 3 at 3.28 to 3.29 Å)", "Zn4": "3 Ag at 2.61 Å, 1 Au at 2.62 Å and 3 Zn at 2.77 Å"}, "lowest_mixture_of_other_formulas": [{"formula": "AuZn3", "space_group": "Pm-3n", "share_of_atoms": 0.8, "formation_energy_eV_per_atom": -0.18, "structure_is_from": "the Materials Project"}, {"formula": "AgAuZn", "space_group": "P6_3/mmc", "share_of_atoms": 0.2, "formation_energy_eV_per_atom": -0.169, "structure_is_by_analogy": true}], "energy_above_that_mixture_meV_per_atom": 77}, "structure": {"cell": {"a": 4.425, "c": 47.763}, "sites": [["Ag", "3a", 0, 0, 0], ["Au", "6c", 0, 0, 0.2003], ["Au", "6c", 0, 0, 0.3994], ["Zn", "6c", 0, 0, 0.056], ["Zn", "6c", 0, 0, 0.1452], ["Zn", "6c", 0, 0, 0.2554], ["Zn", "6c", 0, 0, 0.3445], ["Zn", "6c", 0, 0, 0.4545]], "relaxed_in": "r²SCAN", "before_relaxation": {"source": "a calculated one from the Alexandria database", "space_group": "R-3m", "cell": {"a": 4.571, "c": 45.783}, "sites": [["Ag", "3a", 0, 0, 0], ["Au", "6c", 0, 0, 0.2003], ["Au", "6c", 0, 0, 0.3992], ["Zn", "6c", 0, 0, 0.0601], ["Zn", "6c", 0, 0, 0.1413], ["Zn", "6c", 0, 0, 0.2594], ["Zn", "6c", 0, 0, 0.3402], ["Zn", "6c", 0, 0, 0.4581]]}}, "notes_on_the_results": {"notes": ["No lower state came from starting with parallel spins."]}, "run_times": {"relaxation_and_ground_state": ["The learned potential PET-MAD, first guess at the structure, which DFT may not use (15 atoms): 12 s on 4 vCPUs (Intel Xeon).", "Our DFT code, r²SCAN single point, 4 runs (15 atoms): from 12 s (49 k-points, spin-polarised) to 23 s (128 k-points, spin-polarised, light settings) on 4 vCPUs (Intel Xeon), summing to 65 s.", "Our DFT code, r²SCAN single point (15 atoms, 361 k-points): 9 s on 16 vCPUs (Intel Xeon).", "Our DFT code, r²SCAN relaxation, 2 runs (15 atoms): 17 s (169 k-points, 9 steps) and 22 s (361 k-points, 5 steps) on 16 vCPUs (Intel Xeon).", "Our DFT code, r²SCAN single point with band energies (15 atoms, 196 k-points, bands at 104 k-points): 22 s on 16 vCPUs (Intel Xeon).", "Our DFT code, r²SCAN single point with density of states (15 atoms, 100 k-points, 800-point k-mesh for the density of states): 11 s on 16 vCPUs (Intel Xeon).", "Our DFT code, r²SCAN+SOC single point with density of states (15 atoms, 100 k-points, 800-point k-mesh for the density of states): 35 s on 16 vCPUs (Intel Xeon).", "Together these used 36 vCPU-minutes."]}}